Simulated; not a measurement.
{"formula": "RbTlS2", "space_group": "I4/mcm", "property": "relaxed structure and formation energy", "method": {"name": "r²SCAN+rVV10", "program": "dft"}, "notes": ["A learned potential took the relaxation's first steps, and DFT finished it. No distortion of lower symmetry was looked for, except any that an order of spins or orbitals brings, so the crystal may be unstable against one.", "The values with spin–orbit coupling rest on a further run, with no atom moved. All the others leave it out.", "The hull is built from a list of measured and predicted phases of these elements, in the same method. Most of those were relaxed by a learned potential and then loosely by DFT, which in a few left the potential's cell as it was.", "Without spin–orbit coupling, which lowers free atoms of Tl, Pb, Bi and Po, the cohesive energy is too high.", "The formation energy is relative to bcc Rb, hcp Tl and orthorhombic S₈.", "The gap in r²SCAN+rVV10 is typically 20 to 30% too narrow, by our tests."], "structure": {"cell": {"a": 7.952, "c": 6.951}, "sites": [["Rb", "4a", 0, 0, 0.25], ["Tl", "4b", 0, 0.5, 0.25], ["S", "8h", 0.1685, 0.6685, 0]], "relaxed_in": "r²SCAN+rVV10", "before_relaxation": {"source": "a calculated one from the Alexandria database", "space_group": "I4/mcm", "cell": {"a": 8.19, "c": 7.084}, "sites": [["Rb", "4a", 0, 0, 0.25], ["Tl", "4b", 0, 0.5, 0.25], ["S", "8h", 0.1641, 0.6641, 0]]}}, "values": {"formation_energy_eV_per_atom": -0.797, "energy_above_hull_meV_per_atom": 0, "cohesive_energy_eV_per_atom": 3.13, "band_gap_eV": 1.78, "gap_is_direct": true, "least_direct_gap_eV": 1.78, "density_g_per_cm3": 5.35, "volume_Å3_per_atom": 27.47, "magnetic_order": "none", "formation_energy_with_spin_orbit_eV_per_atom": -0.791, "band_gap_with_spin_orbit_eV": 1.77, "least_direct_gap_with_spin_orbit_eV": 1.77, "dimensions_of_bonding": 3, "is_polar": false, "nearest_neighbours_Å": {"Tl–S": 2.57, "Rb–S": 3.43}, "neighbours": {"Rb": "8 S at 3.43 Å [RbS₈ square antiprism]", "Tl": "4 S at 2.57 Å [TlS₄ tetrahedron, angles 95 to 117°]", "S": "2 Tl at 2.57 Å (85° apart) and 4 Rb at 3.43 Å"}, "shortest_distances_of_other_pairs_Å": {"Rb–Rb": 3.48, "Tl–Tl": 3.48, "Rb–Tl": 3.98}, "lowest_mixture_of_other_formulas": [{"formula": "Rb2S3", "space_group": "Cmc2_1", "share_of_atoms": 0.625, "formation_energy_eV_per_atom": -0.976, "structure_is_from": "the Materials Project"}, {"formula": "Tl2S", "space_group": "P3", "share_of_atoms": 0.375, "formation_energy_eV_per_atom": -0.418, "structure_is_from": "the Materials Project"}], "energy_above_that_mixture_meV_per_atom": -30}, "notes_on_the_results": {"notes": ["Through its 4 S, Tl shares edges with 2 Tl. That count leaves out Rb.", "Another structure of this formula, one from the Materials Project in space group C2/c, lies 2 meV per atom below the crystal, which counts as a tie, and its volume is about 11% larger.", "No moments survive from a start with parallel spins.", "The band gap is direct, at Γ."], "on_the_method": {"known_error": "On compounds with a large volume per atom in our tests, it missed measured formation enthalpies by 0.06 eV per atom and volumes by 1.7% on average. Its competing phases and elements may have used any of our builds. Put on one zero, their energies agreed within 0.13 meV per atom in nine of ten, but about one magnetic run in fifty ended in another state."}}, "run_times": {"relaxation_and_ground_state": ["r²SCAN+rVV10 single point, 3 runs (8 atoms): from 4 s (3×3×3 k-mesh) to 8 s (192 k-points) on 4 vCPUs (AMD EPYC), summing to 18 s.", "r²SCAN+rVV10 relaxation (8 atoms, 45 k-points, 6 steps): 9 s on 4 vCPUs (AMD EPYC).", "r²SCAN+rVV10 single point with band energies, 2 runs (8 atoms, 45 k-points): 7 s (bands at 15 k-points) and 8 s (bands at 36 k-points) on 4 vCPUs.", "r²SCAN+rVV10+SOC single point with band energies (8 atoms, 3×3×3 k-mesh, bands at 8 k-points): 12 s on 4 vCPUs (Intel Xeon).", "Together these used 3.6 vCPU-minutes."]}}